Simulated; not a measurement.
{"formula": "La2Pt4GaAl", "space_group": "P-3m1", "property": "Bader charges", "method": {"name": "r²SCAN, with Bader's analysis of the density", "program": "our DFT code", "known_error": "In our tests on over 100 crystals, our DFT code's and VASP's mean charges of an element differed by 0.01 e in the median, and by about 0.3 e at most, in perchlorates, where our DFT code's match a calculation with all the electrons."}, "notes": ["Sites are numbered by element in the order of the structure's list, and are given only where an element's atoms differ by 0.05 e or more.", "A Bader charge is not an oxidation state: in a salt it's usually smaller, and in an alloy it also counts how the atoms share the space.", "Our own script averages the atoms' charges, and gives any maximum of the density on a bond between two like atoms of a non-metal or metalloid to those atoms.", "Electrons between the atoms, as in an electride, count as an atom's unless the density has a maximum there.", "The values leave out spin–orbit coupling."], "structure": {"cell": {"a": 4.377, "c": 10.027}, "sites": [["La", "2d", "1/3", "2/3", 0.2484], ["Pt", "2d", "1/3", "2/3", 0.565], ["Pt", "2d", "1/3", "2/3", 0.9338], ["Ga", "1a", 0, 0, 0], ["Al", "1b", 0, 0, 0.5]], "relaxed_in": "r²SCAN", "starting_structure": "a calculated one from the Open Quantum Materials Database"}, "values": {"mean_charges_e": {"La": 1.65, "Pt": -1.42, "Ga": 0.55, "Al": 1.85}, "charges_of_unlike_sites_e": {"Pt1": -1.74, "Pt2": -1.11}, "mean_basin_volumes_Å3": {"La": 21.2, "Pt": 25.3, "Ga": 14.7, "Al": 8.1}}, "ground_state": {"method": "r²SCAN", "program": "our DFT code", "energy_above_hull_meV_per_atom": 41, "magnetic_order": "none"}, "run_times": {"this_property": ["Our DFT code, r²SCAN single point with Bader charges (8 atoms, 605 k-points): 23 s on 4 vCPUs (AMD EPYC)."]}}